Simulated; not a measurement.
{"formula": "Ba2MgZn", "space_group": "P4/mmm", "property": "relaxed structure and formation energy", "method": {"name": "r²SCAN", "program": "dft", "known_error": "On alloys and other crystals with few anions or none in our tests, it missed measured formation enthalpies by 0.05 eV per atom and volumes by 1.5% on average. Its competing phases and elements may have used any of our builds. Put on one zero, their energies agreed within 0.13 meV per atom in nine of ten, but about one magnetic run in fifty ended in another state."}, "notes": ["A learned potential took the relaxation's first steps, and DFT finished it. No distortion of lower symmetry was looked for, except any that an order of spins or orbitals brings, so the crystal may be unstable against one.", "The hull is built from a list of measured and predicted phases of these elements, in the same method. Most of those were relaxed by a learned potential and then loosely by DFT, which in a few left the potential's cell as it was.", "The states at the Fermi level are averaged over about 0.1 eV.", "The formation energy is relative to bcc Ba, hcp Mg and hcp Zn."], "structure": {"cell": {"a": 5.979, "c": 4.238}, "sites": [["Ba", "2e", 0, 0.5, 0.5], ["Mg", "1a", 0, 0, 0], ["Zn", "1c", 0.5, 0.5, 0]], "relaxed_in": "r²SCAN", "before_relaxation": {"source": "a calculated one from the Alexandria database", "space_group": "P4/mmm", "cell": {"a": 6.014, "c": 4.22}, "sites": [["Ba", "2e", 0, 0.5, 0.5], ["Mg", "1a", 0, 0, 0], ["Zn", "1c", 0.5, 0.5, 0]]}}, "values": {"formation_energy_eV_per_atom": -0.073, "energy_above_hull_meV_per_atom": 66, "cohesive_energy_eV_per_atom": 1.89, "band_gap_eV": 0.0, "states_at_fermi_level_per_eV_per_atom": 0.74, "unenhanced_sommerfeld_coefficient_mJ_per_K2_per_mol_of_atoms": 1.75, "density_g_per_cm3": 3.99, "volume_Å3_per_atom": 37.88, "magnetic_order": "none", "dimensions_of_bonding": 3, "is_polar": false, "nearest_neighbours_Å": {"Ba–Mg": 3.66, "Ba–Zn": 3.66}, "neighbours": {"Ba": "4 Mg at 3.66 Å, 4 Zn at 3.66 Å and 6 Ba (4 at 4.23 and 2 at 4.24 Å)", "Mg": "8 Ba at 3.66 Å [cube]", "Zn": "8 Ba at 3.66 Å [cube]"}, "lowest_mixture_of_other_formulas": [{"formula": "Ba2Zn", "space_group": "I4/mmm", "share_of_atoms": 0.469, "formation_energy_eV_per_atom": -0.149, "structure_is_from": "the Materials Project"}, {"formula": "BaMg2", "space_group": "P6_3/mmc", "share_of_atoms": 0.375, "formation_energy_eV_per_atom": -0.097, "structure_is_from": "the Materials Project"}, {"formula": "Ba2Zn3", "space_group": "Immm", "share_of_atoms": 0.156, "formation_energy_eV_per_atom": -0.215, "structure_is_from": "Alexandria"}], "energy_above_that_mixture_meV_per_atom": 66}, "notes_on_the_results": {"notes": ["Another structure of this formula, one from Alexandria in space group P4/mmm too but with its atoms arranged differently, lies 30 meV per atom below the crystal. That structure has a formation energy of −0.103 eV per atom and 37.8 Å³ per atom, and is listed with 4 atoms in its primitive cell. On its own mesh of k-points, that structure's gap is zero in r²SCAN.", "No lower state came from starting with parallel or opposed spins."]}, "run_times": {"relaxation_and_ground_state": ["The learned potential PET-MAD, first guess at the structure, which DFT may not use (4 atoms): 17 s on 4 vCPUs (AMD EPYC).", "r²SCAN single point, 10 runs: from 5 s (4 atoms, 320 k-points, light settings) to 33 s (8 atoms, 160 k-points, spin-polarised, light settings) on 4 vCPUs (Intel Xeon), summing to 2.0 min.", "r²SCAN relaxation (4 atoms, 250 k-points, 5 steps): 12 s on 4 vCPUs (Intel Xeon).", "r²SCAN relaxation (4 atoms, 1,408 k-points, 4 steps): 14 s on 16 vCPUs (Intel Xeon).", "r²SCAN single point with band energies (4 atoms, 300 k-points, bands at 163 k-points): 11 s on 4 vCPUs (Intel Xeon).", "Together these used 15 vCPU-minutes."]}}